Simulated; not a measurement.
{"formula": "AlTiV2O6", "space_group": "R3", "property": "surface energy and band edges", "of": {"face": "(1 0 -1 1)", "terminations": ["O, with Ti at 0.44 Å beneath it as cut", "O, with V at 0.33 Å, O at 0.69 Å and Al at 1.16 Å beneath it as cut"]}, "method": {"name": "r²SCAN+U (U = 1.4 eV on Ti and 1 eV on V) on a slab", "program": "dft"}, "notes": ["The cut breaks 12.5 V–O (2.03 to 2.10 Å), 8.4 Ti–O (1.92 to 2.10 Å) and 4.2 Al–O (2.02 Å) bonds per nm², for the two new faces together.", "The slab's two sides differ, so its energy and stress are their means, and any pair of numbers is in the order of the terminations.", "The slab is bare and stoichiometric. A learned potential (PET-OMat) chose its cut and starting positions, from which r²SCAN+U relaxed it, with its middle held.", "The remaining notes are on the crystal's structure and ground state.", "In our tests on oxides, the gap in r²SCAN with a U missed measured ones by 0.5 eV on average, and was about as often too wide as too narrow.", "r²SCAN+U can choose the wrong magnetic order, or give one to a crystal that really has none."], "caution": "Some of these results are doubtful; see the notes after them.", "values": {"mean_surface_energy_J_per_m2": null, "ionisation_energy_eV": null, "electron_affinity_eV": null}, "structure": {"cell": {"a": 4.993, "c": 13.724}, "sites": [["Al", "3a", 0, 0, 0], ["Ti", "3a", 0, 0, 0.4981], ["V", "3a", 0, 0, 0.2028], ["V", "3a", 0, 0, 0.7001], ["O", "9b", 0.0129, 0.3776, 0.2695], ["O", "9b", 0.0207, 0.6492, 0.7636]], "relaxed_in": "r²SCAN+U (U = 1.4 eV on Ti and 1 eV on V)", "starting_structure": "a calculated one from the Alexandria database", "slab": {"atoms": 100, "thickness_A": 20.6, "surface_cell": {"a": 4.99, "b": 9.59, "gamma": 90.0}}}, "ground_state": {"method": "r²SCAN+U", "program": "dft", "energy_above_hull_meV_per_atom": 46, "magnetic_order": "antiferromagnetic"}, "notes_on_the_results": {"notes": ["Those differ slightly, which adds to the error of any difference between the runs, and can by itself fail a check.", "The slab, or the cell that it's set against, may not have kept the crystal's state of spins and orbitals, since the slab has under a quarter of that cell's gap. So its figures are unreliable, and none is given as a value.", "In the slab's middle, the orbitals that have a U started from the crystal's own filling. Near its faces they went on from a thinner slab's, which had started from that too. The free atoms were slightly shaken. Some or all of the outer V ions ended in another filling than the crystal's. The outer ions' other fillings weren't searched, and one may lie lower."], "on_the_method": {"known_error": "None applies, since it gives no value."}}, "run_times": {"this_property": ["The learned potential PET-OMat, first guess at the structure, which DFT may not use (20 atoms): 10 s on 4 vCPUs (Intel Xeon).", "The learned potential PET-OMat, screening and relaxations of candidate slabs, 5 runs: from 54 s (at most 96 atoms, 1 face) to 8.2 min (at most 200 atoms, 8 faces) on 16 vCPUs (AMD EPYC), summing to 16 min.", "r²SCAN+U single point, 29 runs (spin-polarised): from 21 s (20 atoms, 180 k-points) to 46 min (60 atoms, 121 k-points, cell with vacuum) on 16 vCPUs, summing to 4.3 h.", "r²SCAN+U single point, with its SCF unconverged, 3 runs (spin-polarised, cell with vacuum): from 56 min (120 atoms, 12 k-points) to 3.0 h (100 atoms, 55 k-points) on 32 vCPUs, summing to 5.0 h.", "r²SCAN+U single point, out of memory, 3 runs (spin-polarised, cell with vacuum): from 13 s (120 atoms, 44 k-points) to 22 s (100 atoms, 55 k-points) on 32 vCPUs, summing to 51 s.", "r²SCAN+U single point, 3 runs (spin-polarised, cell with vacuum): from 30 min (120 atoms, 12 k-points) to 2.1 h (100 atoms, 55 k-points) on 32 vCPUs, summing to 3.3 h.", "r²SCAN+U single point (60 atoms, 36 k-points, spin-polarised, cell with vacuum): 24 min on 16 vCPUs (Intel Xeon).", "r²SCAN+U relaxation in a fixed cell, 15 runs (spin-polarised): from 54 s (20 atoms, 162 k-points, 6 steps) to 31 min (120 atoms, 10 k-points, cell with vacuum, 18 steps) on 16 vCPUs, summing to 2.5 h.", "r²SCAN+U relaxation in a fixed cell (40 atoms, 25 k-points, spin-polarised, cell with vacuum, 7 steps): 21 min on 16 vCPUs (Intel Xeon).", "HSE06 single point with band energies (20 atoms, 49 k-points, bands at 1 k-point, spin-polarised): 38 s on 16 vCPUs (Intel Xeon).", "r²SCAN+U single point with band energies (20 atoms, 49 k-points, bands at 1 k-point, spin-polarised): 27 s on 4 vCPUs (Intel Xeon).", "r²SCAN+U single point with band energies, 2 runs (spin-polarised): 9 s (20 atoms, 108 k-points, bands at 1 k-point) and 13 min (120 atoms, 12 k-points, bands at 22 k-points, cell with vacuum) on 16 vCPUs (Intel Xeon).", "HSE06 single point (40 atoms, 25 k-points, spin-polarised, cell with vacuum): 18 h on 16 vCPUs (Intel Xeon).", "HSE06 single point (80 atoms, 8 k-points, spin-polarised, cell with vacuum): 3.2 h on 32 vCPUs (Intel Xeon).", "HSE06 single point, unfinished (60 atoms, 15 k-points, spin-polarised, cell with vacuum): 10 h on 16 vCPUs (Intel Xeon).", "Together these used 939 vCPU-hours.", "These runs were for 7 cuts of its faces together."]}}